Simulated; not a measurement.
{"title": "Diffusion of Be through ε-TaN, by Ta vacancies", "series": ["Be in conducting nitrides, on a metal's site", "Guests in ε-TaN, on the Ta site"], "method": "Plane-wave PAW DFT in our DFT code, in a neutral periodic cell of the ideal crystal, of fixed size, at 0 K, with no zero-point energy or spin–orbit coupling. The learned potentials PET-MAD-S 1.6 and PET-OMat-S 1.0 proposed starting structures, and give none of the values. r²SCAN relaxed them with quicker settings: a 2×2×2 k-mesh, a smearing of 0.2 eV, coarser grids, larger cores for a host's late metals, and plane waves that fade out around 390 eV. r²SCAN's energies are single points at those structures, on a 5×4×4 mesh (interpolated from a coarser one) with that cutoff at 510 eV and a search for lower electronic and magnetic states, and are extrapolated from a smearing of 0.1 eV to none. PBEsol, RPBE and optB86b-vdW gave single points on the coarse mesh, with spin only where r²SCAN has moments and with those structures stretched to each one's own lattice, and take r²SCAN's correction for the mesh. Tantalum has 13 valence electrons.", "search": "As the barrier was high, each potential led a search of its own. In the one that is kept, the potential found 42 forms and tried 212 paths between them. Over both, r²SCAN made 60 relaxations, screened the saddles that could matter by single points, and made 56 climbing-image elastic bands, from bent starts. No saddle's vibrations were calculated. The search allows one vacancy, within 6.1 Å of the guest, and at most one host atom on a wrong site, so it leaves out clusters of vacancies. This is diffusion through the perfect lattice, while in a real film grain boundaries are often much faster.", "definitions": "The migration barrier is the highest saddle of the lowest path found on which the guest can travel without end, over the defect's lowest form. The pair has to travel as a whole, so the vacancy must also get round the guest, or leave it and come back. A binding energy is positive where the two attract. The activation energies are the highest saddle over the lone guest on its site, with and without the cost of making the vacancy, and hold at low temperature while few guests are paired. But where a vacancy costs less than the binding energy, most guests on these sites are paired in equilibrium, so the one with equilibrium vacancies counts from the pair, and equals the migration barrier. Clusters aren't allowed for. A guest that prefers another sort of site has to pay that difference too. A removed host atom goes to a reservoir at either of two limits. Each is where the host meets that pure element (body-centred cubic Ta; N₂ gas) or, if that comes first, where the other element's vacancies cost nothing. Each method has its own limits, which are named as in r²SCAN. These are outer bounds, which ignore antisites, the host's other compounds and any that the guest would form. A relaxation volume is by how much the defect would swell the crystal at a fixed shape (which the bulk modulus also assumes), and directions are on the conventional cell's three axes.", "known_errors": "Against measurements, the main method's activation energies with equilibrium vacancies, taken at a pure element's chemical potential or midway between the two and not at these records' narrower limits, were 51% off on average (2.25 eV, and at worst 101% too high, for Mo in MoSi₂) for 10 cases in TiC, ZrC, NbC, NiAl, MoSi₂, TiSi₂, CoSi₂ and TiN, and 9 were too high. That misses our mark for the values. The other functionals erred alike. The cell's size and the search's limits explain a part. The rest, which wasn't tested, is probably that real samples are off stoichiometry, and diffuse by clusters of defects or along boundaries. So diffusion in a real film may be many decades faster. The barrier wasn't checked apart from the other terms. In tests, a final mesh 1.6 times as dense moved 9 barriers by 0.01 eV on average (0.4% of their size, and 0.03 eV at most), and 21 vacancies' formation energies by 0.03 eV on average (1.4% of their size, and 0.13 eV at most). Cells of twice the size moved 14 barriers by 0.09 eV on average (3.0% of their size, and 0.39 eV at most), and 12 vacancies' formation energies by 0.07 eV on average (2.3% of their size, and 0.29 eV at most). VASP in our DFT code's place moved 7 barriers by 0.01 eV on average (0.3% of their size, and 0.02 eV at most), and 4 vacancies' formation energies by 0.01 eV on average (0.3% of their size, and 0.02 eV at most). The search can miss a lower path or form. Of 53 routes that a test searched again, twice as hard and with other potentials, 4 ended with a saddle or a resting form over 0.1 eV lower, and 2 with one that much higher, by up to 23% of the barrier. Binding energies are less sure in proportion. The denser mesh moved 7 of them by 0.03 eV on average (9% of their size, and 0.06 eV at most), and the larger cells moved 10 by 0.04 eV (10%, and 0.14 eV at most).", "host": {"name": "ε-TaN", "structure": "the hexagonal ε phase", "space_group": "P-62m (189)", "r²SCAN lattice constants, Å": [5.201, 5.201, 2.909], "r²SCAN bulk modulus, GPa": 324, "supercell": "270 sites, at least 14.55 Å from their images", "formation energy, eV per atom": {"r²SCAN": -1.35, "PBEsol": -1.34, "RPBE": -0.98, "optB86b-vdW": -1.34}, "r²SCAN mean Bader charges, e": {"Ta": 1.72, "N": -1.72}, "r²SCAN chemical potentials, in eV from the pure elements'": {"Ta-rich": {"Ta": 0.0, "N": -2.7}, "N-rich": {"Ta": -2.7, "N": 0.0}}}, "values": {"migration barrier, eV": {"r²SCAN": 4.36, "PBEsol": 4.1, "RPBE": 3.9, "optB86b-vdW": 4.17}, "vacancy's formation energy, eV": {"against pure Ta": {"r²SCAN": 2.78, "PBEsol": 2.95, "RPBE": 2.15, "optB86b-vdW": 2.82}, "Ta-rich": {"r²SCAN": 2.78, "PBEsol": 2.95, "RPBE": 2.15, "optB86b-vdW": 2.82}, "N-rich": {"r²SCAN": 0.08, "PBEsol": 0.26, "RPBE": 0.19, "optB86b-vdW": 0.14}}, "activation energy with equilibrium vacancies, eV": {"Ta-rich": {"r²SCAN": 6.71, "PBEsol": 6.82, "RPBE": 5.66, "optB86b-vdW": 6.62}, "N-rich": {"r²SCAN": 4.36, "PBEsol": 4.14, "RPBE": 3.9, "optB86b-vdW": 4.17}}, "binding energy of the lowest pair, eV": {"r²SCAN": 0.43, "PBEsol": 0.22, "RPBE": 0.39, "optB86b-vdW": 0.36}, "activation energy at a fixed concentration of vacancies, eV": {"r²SCAN": 3.93, "PBEsol": 3.88, "RPBE": 3.51, "optB86b-vdW": 3.81}, "the path's highest hop that moves the guest": {"in which": "the guest moves 3.31 Å", "its top over the lowest pair, eV": {"r²SCAN": 4.36, "PBEsol": 4.1, "RPBE": 3.9, "optB86b-vdW": 4.17}}, "directions": "That barrier is for travel within the (0 0 1) plane or any equivalent. A vacancy that goes further than 6.1 Å from the guest wasn't tried, and might open more directions at that barrier.", "migration barrier in all three dimensions (an upper bound), eV": {"r²SCAN": 4.76, "PBEsol": 4.69, "RPBE": 4.31, "optB86b-vdW": 4.67}, "agreement": "r²SCAN, PBEsol, RPBE and optB86b-vdW put the migration barrier from 3.90 to 4.36 eV, a spread of 11% of r²SCAN's value."}, "rates": {"about": "Each is log₁₀ of a rate in s⁻¹, as ν exp(−E/kT) with that functional's energy. ν is 12 THz, the frequency in a sine-shaped well of the limiting hop's r²SCAN height, length and mass. That leaves out the entropy and the number of equivalent hops, which can add two or more decades, and an error of 0.1 eV is 0.75 decades at 400 °C.", "one pair's passages over the highest saddle": {"100 °C": {"r²SCAN": -45.8, "PBEsol": -42.3, "RPBE": -39.6, "optB86b-vdW": -43.2}, "400 °C": {"r²SCAN": -19.6, "PBEsol": -17.6, "RPBE": -16.1, "optB86b-vdW": -18.1}, "800 °C": {"r²SCAN": -7.4, "PBEsol": -6.2, "RPBE": -5.2, "optB86b-vdW": -6.5}}}, "the lowest form, in r²SCAN": {"form": "The guest lies off the sites, 1.45 Å from the nearest. Empty sites: Ta (1.5 Å from the guest), Ta (1.5 Å from the guest).", "guest's nearest atoms' distances, Å": {"N": [1.63, 1.63, 1.64]}, "guest's Bader charge, e": 1.74, "guest's Bader volume, Å³": 1.7, "guest's moment, μB": 0.0, "relaxation volume, Å³": -4.2, "atoms around the guest (x y z from it, Å)": "N 1.61 0.30 0.00; N -0.54 -1.54 0.00; N -1.06 1.24 0.00; Ta -2.56 -1.50 0.00; Ta -0.02 2.96 0.00; Ta 2.58 -1.47 0.00; Ta -2.54 1.49 -1.46; Ta -0.02 -2.94 -1.46; Ta -2.54 1.49 1.46; Ta 2.56 1.46 -1.46; Ta -0.02 -2.94 1.46; Ta 2.56 1.46 1.46; N -0.55 -1.55 -2.96; N -1.07 1.26 -2.96; N -0.55 -1.56 2.96; N -1.07 1.26 2.96; N 1.62 0.30 -2.96; N 1.62 0.30 2.96"}, "the highest saddle, in r²SCAN": {"on a hop in which": "the guest moves 3.31 Å", "guest's nearest atoms' distances, Å": {"N": [1.48, 1.84, 1.84]}, "guest's Bader charge, e": 1.55, "guest's Bader volume, Å³": 2.1, "guest's moment, μB": 0.0, "relaxation volume, Å³": -0.7, "atoms around the guest (x y z from it, Å)": "N 0.74 -1.28 0.00; N 1.00 1.54 -0.05; N -1.84 -0.10 0.05; Ta -1.06 1.83 0.00; Ta -0.91 -1.52 1.45; Ta 1.77 0.02 -1.45; N 0.60 -1.22 2.96; N 0.76 -1.13 -2.96; N 3.34 -0.21 -0.06; N -1.49 -3.00 0.06; Ta 1.70 -2.94 0.00; Ta -0.91 1.61 2.91; Ta -0.94 1.59 -2.91; N 1.11 1.57 -2.91; N -1.91 -0.18 2.91"}, "path": {"about": "Energies here are r²SCAN's with the quicker settings, over form A, which is the lowest with the final ones. These hops can be repeated without end, and each round advances the guest by 2.6 Å along [0 1 0] on average.", "forms": {"A": {"energy, eV": 0.0, "form": "The guest lies off the sites, 1.45 Å from the nearest. Empty sites: Ta (1.5 Å from the guest), Ta (1.5 Å from the guest)."}, "B": {"energy, eV": 1.34, "form": "The guest is on a site of Ta, 0.56 Å from its centre. Empty site: Ta (3.9 Å from the guest)."}, "C": {"energy, eV": 1.26, "form": "The guest lies off the sites, 0.74 Å from the nearest. Empty sites: Ta (0.7 Å from the guest), Ta (3.8 Å from the guest)."}}, "hops": [{"from": "A", "to": "B", "in which": "an atom of Ta moves 2.87 Å", "top, eV": 4.16}, {"from": "B", "to": "C", "in which": "the guest moves 0.87 Å", "top, eV": 1.42}, {"from": "C", "to": "C", "in which": "the guest moves 3.31 Å", "top, eV": 4.36}, {"from": "C", "to": "B", "in which": "the guest moves 0.87 Å", "top, eV": 1.42}, {"from": "B", "to": "A", "in which": "an atom of Ta moves 2.87 Å", "top, eV": 4.16}]}, "run_times": ["r²SCAN relaxation of the perfect supercell, in our DFT code (270 atoms): 568 s on 16 vCPUs (AMD EPYC).", "r²SCAN single points at the full cutoff, on the fine mesh with a search for lower electronic states, and on the coarse mesh, in our DFT code, 2 runs (269 to 270 atoms): 63 to 91 s each on one H200.", "single points in PBEsol, RPBE, optB86b-vdW, in our DFT code, 2 runs (269 to 270 atoms): 1,193 to 1,600 s each on 8 vCPUs (AMD EPYC, Intel Xeon).", "relaxations of a reference crystal or molecule in each functional, in our DFT code, 8 runs (1 to 6 atoms): 5 to 84 s each on 8 vCPUs (AMD EPYC, Intel Xeon).", "a search for forms and paths with the learned potential PET-OMat-S 1.0, which only proposes structures (269 atoms): 5,005 s on 8 vCPUs (Intel Xeon).", "a stretch of the search for the lowest path, which is many r²SCAN relaxations and elastic bands, in our DFT code, 3 runs (269 atoms): 464 to 2,729 s each on one H100.", "a search for forms and paths with the learned potential PET-MAD-S 1.6, which only proposes structures (269 atoms): 6,308 s on 16 vCPUs (Intel Xeon).", "r²SCAN single points at the full cutoff, on the fine mesh with a search for lower electronic states, and on the coarse mesh, in our DFT code, 7 runs (269 to 270 atoms): 79 to 148 s each on one H100.", "single points in PBEsol, RPBE, optB86b-vdW, in our DFT code, 2 runs (269 to 270 atoms): 25 to 151 s each on one H100.", "a search for single sites' forms with the learned potential PET-OMat-S 1.0, which only proposes structures, 2 runs (269 to 270 atoms): 629 to 2,452 s each on 4 vCPUs (AMD EPYC, Intel Xeon).", "r²SCAN relaxations of one site, in our DFT code, 2 runs (269 to 270 atoms): 1,319 to 1,953 s each on 8 vCPUs (AMD EPYC, Intel Xeon 6975P-C)."]}